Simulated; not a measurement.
{"film": "amorphous In–Sn oxide (In:Sn = 9:1)", "defect": "an oxygen vacancy", "series": "Oxygen vacancies in amorphous In–Sn oxide (In:Sn = 9:1), from site to site", "method": "Plane-wave PAW DFT in our DFT code, at the one k-point (¼, ¼, ¼) and at the film's own fixed lattice. r²SCAN found the structures, with the middle of a smooth cutoff at 330 eV in the searches and then at 540 eV. HSE06, DD-PBE0 and HISS are single points at those structures, at 510 eV. DD-PBE0 has 1/ε∞ = 0.242 of exact exchange, by the film's calculated ε∞, and HISS is a double range-separated hybrid. An even number of electrons was relaxed without spin, and then tested for a lower magnetic state in r²SCAN, but in the hybrids only at saddles with a narrow gap. \"HSE06, relaxed\" is no single point, but has each structure converged again in HSE06. At each charge DFT relaxed starting structures about the site, and for a full shell that stayed there a learned potential proposed more. The lowest form at the site was taken, which needn't be the lowest in the cell. Where hops were searched, it then settled, step by step, into any lower minimum that it reaches with its electrons kept, either over less than 0.2 eV or, if that minimum is no hop away, by a way no higher than its lowest hop. Values are for the settled form unless they say otherwise. A vacancy lies at that O site of the perfect film which is left over when all O are matched to those by the least movement, so it can move while trapped electrons stay on some of the same metals. An ionised one often settles at another site, and its main level then includes that move. Annealing, which wasn't done, would let an ionised one find lower sites and the glass close up further about it, and so raise its levels. Where no other start held two electrons, some moved metals or an O by 1 to 3 Å to make room for them, and how fast such a form arises is unknown. A formation energy has the Fermi level at the conduction edge, counts O from ½O₂ and H from ½H₂ at rest, and has Kumagai and Oba's correction for a charge's images. A level (q/q′) is the Fermi level at which those charges tie. Levels are counted from the same method's conduction edge in the perfect cell, with its atoms at rest, so a negative one is in the gap and a positive one in the band. That edge is at Γ, from a 2×2×2 mesh. Electrons that spread over more than a quarter of the atoms are the band's, and give no value. Atoms' shares and charges, lengths and harmonic wavenumbers are r²SCAN's. A free energy adds the ideal gas and three modes for each atom that comes or goes, and no other change in the film's vibrations or edges. To see whether the glass itself had relaxed, each full shell's form was undone, with any missing O put back in the best of up to 25 holes. A form one hop away wasn't, and may include such a gain. It's the end of one of the lowest few hops, and others may end lower. A metal counts as bonded to O and to H within 2.65 and 2.45 Å for In and 2.6 and 2.35 Å for Sn. A bond to O is broken or made if it passes that by 0.15 Å on both sides. Coordinates are in Å from the O, the vacant site, the H or the middle of two H.", "film's_making": "The film is modelled by 6 cubic and periodic cells of 153 atoms, with no surface and no hydrogen of their own. They're fully oxidised (In at +3, Sn at +4), so no cation dopes them, and they have no carriers. A learned potential cooled each from a melt, at 30 K/ps from 1,900 to 700 K, at no pressure. Its cations began mixed at random, and cells so small can't show whether they would separate. 6 more of this film's cells were dropped for beginning to crystallise. r²SCAN relaxed the cells to zero pressure, though a cube keeps a shear stress, mostly of 1 to 2 GPa, and aged them: it put a vacancy (neutral, and +2) or a proton at each O, or a hydride beside each metal atom, relaxed, undid that and relaxed again, and kept forms that were over 0.04 eV lower with no O–O or metal–metal bond. A wider search can still find lower ones. A sputtered or ALD film isn't made so, and its structure may differ.", "known_errors": "A random sample of defects was repeated, across some tens of amorphous oxides of In or Sn with various other cations. At the same structures, 34 r²SCAN levels differed in VASP by 0.03 eV, and 70 formation energies by 0.05 (root mean squares; 2 and 4% of the gap). From each method's conduction edge, 136 levels lay on average 0.53 eV higher in r²SCAN than in the RPA with G₀W₀'s edge, and 0.38 higher in HSE06 (20 and 14% of G₀W₀'s gap). DD-PBE0's and HISS's differed from the RPA's by 2 and 4% of it (root mean squares), though their gaps are 19 and 23% wider. None of those was a one-electron level, or that of a hydroxyl's own search. The following tests are of the same methods in amorphous In–Ga–Zn oxides, and not in this film. At 34 sites r²SCAN's search was repeated with twice the effort and another seed. Of their 60 forms, 49 kept their energy within 0.05 eV. Seven came out lower, by up to 0.4 eV (about 30% of r²SCAN's gap), and four higher, by up to 0.75. Forms in five compositions were relaxed again in cells eight times as large, in r²SCAN at the lower cutoff and with no new search. Some bare vacancies then gave their electrons to the band, and fell by 0.4 to 1.5 eV (30% of r²SCAN's gap or more), so the small cell can hold forms that a film wouldn't. They were all three neutral ones whose filled level lay within 0.3 eV of the conduction edge, three of 13 from there to 0.7, and seven of nine at +1 within 0.6, but none of 13 deeper forms. With electrons kept at the defect, 39 levels moved by 0.05 eV (root mean square; 4% of that gap), and 81 formation energies by 0.06, but 20 others, in which more than five atoms move over 0.5 Å, by 0.18 (15%). Where the ionised vacancy barely stays at its site, how far it settles depends on the search. ", "lab_check": "Nothing that this method gives for defects in this film has been checked against measurements. Against six measured amorphous oxides with Sn or Mg, HSE06's gaps were on average 31% too narrow, and HISS's and DD-PBE0's 12 and 15% off (root mean squares). What follows is of the same method in oxides of In, Ga and Zn alone. We found no measured thermodynamic level or formation energy of this defect in an amorphous film, so those and their trends with composition are unchecked. In crystalline ZnO, each method makes the vacancy deep, with no stable +1 charge, as is observed. Its filled level's depth there was 32% (1.0 eV) less than its absorption peak's energy in HSE06, which misses our bar of 0.8 eV, and 9 to 11% less in DD-PBE0 and HISS. With no bar set, 53 neutral vacancies' filled levels in amorphous InGaZnO₄ were compared with the mean optical depths of states in two sorts of transistor, which were put down to vacancies only by comparison with DFT. On average HSE06's were 17 and 31% too shallow, DD-PBE0's 36 and 13% too deep, and HISS's within 15%. HSE06's gap of amorphous InGaZnO₄ is 21% under measured ones, and DD-PBE0's and HISS's are 8 to 9% over.", "cell": {"atoms": "In54 Sn6 O93", "side_Å": 12.66, "film's_density_g/cm³": 6.94}, "site": "cell 3, site 68 (In5), an O that was chosen at random, apart from its cell's others", "that_O_in_the_perfect_film": {"its_metals_(and_how_many_O_each_has)": "In at 2.20 Å (6 O), In at 2.24 Å (6 O), In at 2.27 Å (5 O), In at 2.44 Å (6 O), In at 2.47 Å (6 O)", "Bader_charge_e": -1.31, "electron's_potential_energy_over_the_mean_at_O_eV": -0.12, "atoms_within_3.5_Å_xyz": "O 0.00 0.00 0.00; In 0.48 2.01 -0.73; In -2.13 0.06 -0.70; In 1.64 -1.34 0.84; In -0.48 0.61 2.32; In 0.59 -1.10 -2.13; O 0.71 0.94 -2.49; O 0.52 2.33 1.62; O 2.43 -1.19 -1.09; O -2.47 0.62 1.48; O -1.88 2.17 -0.83; O -0.96 -1.40 2.47; O 0.50 -2.97 0.49; O 2.61 0.10 1.95; O -1.89 -0.63 -2.67; O -2.86 -1.84 -0.26"}, "cell's_gap_eV": {"r²SCAN": 1.15, "HSE06": 2.1, "DD-PBE0": 2.72, "HISS": 3.06, "HSE06, relaxed": 2.2}, "calculated_static_permittivity_in_the_correction": 17.5, "charges": [{"charge": "+2", "starting_structures": "29, of which 8 went to another place or bonding", "has_settled_at_another_O_site": {"its_metals_(and_how_many_O_each_has)": "In at 2.06 Å (5 O), In at 2.07 Å (5 O), In at 2.07 Å (5 O)", "Bader_charge_e": -1.26, "electron's_potential_energy_over_the_mean_at_O_eV": 0.19}, "from_the_chosen_site_Å": 5.34, "film's_change": {"furthest_move": "O by 2.73 Å", "move_over_0.5_Å": "5 O and 1 In", "bonds_broken": "6 In–O", "bonds_made": "8 In–O"}, "atoms_within_3.5_Å_xyz": "O -1.43 0.79 1.09; In -0.68 -1.23 1.44; In -1.67 0.46 -1.12; O -0.38 2.01 -1.58; O 0.25 -0.91 -2.43; O 0.43 -2.58 0.18; O 0.66 -0.12 2.65; O -2.45 -1.29 0.06; In 2.11 -0.47 -1.76; O 1.50 2.30 0.56; In 0.14 1.91 2.07; O 2.83 -0.55 0.37", "formation_energy_eV": {"r²SCAN": 1.53, "HSE06": 1.6, "DD-PBE0": 2.16, "HISS": 2.78, "HSE06, relaxed": 1.67}, "of_which_the_images'_correction_in_r²SCAN_eV": 0.25, "formation_energy_at_the_chosen_site,_before_it_settles_eV": {"r²SCAN": 2.62, "HSE06": 2.57, "DD-PBE0": 3.14, "HISS": 3.65, "HSE06, relaxed": 2.62}}, {"charge": "+1", "starting_structures": "3, of which 3 gave electrons to the conduction band", "no_form": "r²SCAN found none here, and the hybrids weren't tried."}, {"charge": "0", "starting_structures": "40, of which 39 gave electrons to the conduction band", "trapped_electrons": {"of_the_highest_filled_level": "In with 4 O has 16% (and gains 0.55 e), In with 5 O has 8% (and gains 0.28 e)", "closest_of_those_metals": "In–In at 3.02 Å, against 3.26 in the perfect film"}, "film's_change": {"furthest_move": "O by 0.49 Å", "bonds_broken": "2 In–O", "bonds_made": "3 In–O"}, "atoms_within_3.5_Å_xyz": "In -1.70 -0.02 -0.72; In 0.48 2.06 -0.71; In 1.52 -1.38 1.06; O 0.54 0.79 -2.37; In 0.80 -1.31 -2.13; In -0.45 0.74 2.52; O -0.65 -1.32 2.29; O 2.43 -1.08 -0.87; O -2.34 0.60 1.47; O 0.49 2.36 1.60; O 0.49 -2.93 0.29; O -2.01 2.11 -0.87; O 2.53 0.13 2.03; O -2.79 -1.75 -0.22", "trapped_electrons'_Kohn–Sham_level_eV": {"r²SCAN": -0.04, "HSE06": -0.37, "DD-PBE0": -0.93, "HISS": -0.69, "HSE06, relaxed": -0.67}, "formation_energy_eV": {"r²SCAN": 4.1, "HSE06": 3.89, "DD-PBE0": 3.91, "HISS": 4.52, "HSE06, relaxed": 3.87}}], "level_(+2/0)_from_the_conduction_edge_eV": {"r²SCAN": 1.29, "HSE06": 1.14, "DD-PBE0": 0.87, "HISS": 0.87, "HSE06, relaxed": 1.1}, "stable_charge_at_the_conduction_edge,_before_any_hop": {"r²SCAN": "+2", "HSE06": "+2", "DD-PBE0": "+2", "HISS": "+2", "HSE06, relaxed": "+2"}, "those_methods_agree_on_it": true, "levels_with_every_charge_at_the_chosen_site_eV": {"(+2/0)": {"r²SCAN": 0.74, "HSE06": 0.66, "DD-PBE0": 0.39, "HISS": 0.43, "HSE06, relaxed": 0.62}}, "notes": ["At charge 0, in r²SCAN, the highest filled level lies over the conduction edge or within 0.3 eV of it, so in a larger cell the band may take its electrons.", "At charge 0, r²SCAN's search found a way under 0.2 eV high on which it gives electrons to the conduction band."], "note_on_the_runs": "A run of rough relaxations has up to four, with the time of all and the steps of the longest.", "run_times": ["rough r²SCAN relaxations of a search, in our DFT code, 37 runs (152 to 153 atoms): 83 to 1,766 s each on 4 vCPUs (AMD EPYC, Intel Xeon).", "relaxations with a learned potential, and not DFT, 2 runs (152 atoms): 6 to 8 s each on one shared H100.", "r²SCAN relaxation and single point, in our DFT code, 5 runs (152 to 153 atoms): 131 to 378 s each on 8 vCPUs (AMD EPYC, Intel Xeon).", "single points in HSE06, DD-PBE0, HISS, with the search for lower states, in our DFT code, 4 runs (152 to 153 atoms): 38 to 45 s each on one H100.", "HSE06 relaxation and single point, in our DFT code, 4 runs (152 to 153 atoms): 23 to 28 s each on one H100.", "the molecule O₂ in each method, in our DFT code (2 atoms): 290 s on 8 vCPUs (AMD EPYC).", "r²SCAN force constants by finite differences, in our DFT code (153 atoms): 358 s on 8 vCPUs (Intel Xeon).", "single points in r²SCAN, HSE06, DD-PBE0, HISS, with the search for lower states, in our DFT code (153 atoms): 149 s on one H100.", "single points in HSE06, with the search for lower states, in our DFT code (153 atoms): 39 s on one H100."]}